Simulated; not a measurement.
{"formula": "Sc4AuSiN", "space_group": "Cmcm", "property": "Mössbauer parameters", "of": {"nucleus": "197Au"}, "method": {"name": "r²SCAN", "program": "dft", "known_error": "Those of linear gold(I) were 11 to 38% too small, and those of square-planar gold(III) up to 1.9 mm/s off, most of all where the measured one is near zero."}, "notes": ["Spin–orbit coupling is left out, which can move the gradients at and beside Au. In our tests it moved some heavy elements' by next to nothing, and Bi's in Bi₂Se₃ by over half.", "The line was fitted to shifts from −1.47 to +2.45 mm/s, so one outside that range may be further off."], "structure": {"cell": {"a": 6.125, "b": 13.769, "c": 6.085}, "sites": [["Sc", "4c", 0, 0.0793, 0.25], ["Sc", "4c", 0, 0.4167, 0.25], ["Sc", "8d", 0.25, 0.25, 0], ["Au", "4c", 0, 0.8864, 0.25], ["Si", "4c", 0, 0.6172, 0.25], ["N", "4c", 0, 0.2513, 0.25]], "relaxed_in": "r²SCAN", "starting_structure": "a calculated one from the Alexandria database"}, "values": {"sites": {"Au": {"isomer_shift_mm_per_s": null, "quadrupole_splitting_mm_per_s": 5.39, "Vzz_1e21_V_per_m2": 50.4, "asymmetry": 0.22, "Vzz_axis": "along b (towards a neighbouring Sc)"}}}, "ground_state": {"method": "r²SCAN", "program": "dft", "energy_above_hull_meV_per_atom": 97, "magnetic_order": "none"}, "notes_on_the_results": {"notes": ["The parameters are for atoms at rest. Velocities are for the γ ray of 77.3 keV. The splitting has the sign of eQVzz, for the ground level's tabulated quadrupole moment Q of +547 mb (Stone, IAEA, INDC(NDS)-0833, 2021).", "At Au the isomer shift comes out as +6.89 mm/s.", "By Löwdin's projections in the DFT code, Au's d orbitals hold 9.56 electrons, and dxy + dx²−y² − (dxz + dyz)/2 − dz² is +0.03, with z along the axis of Vzz. These counts move charge from anions to cations, so they compare only between sites with like neighbours, and to about 0.03 electron. A positive imbalance makes Vzz more positive, but uneven p orbitals, which aren't counted, often outweigh it.", "The isomer shift is against a source in Pt, from the density at the nucleus by a straight line that is fitted to the measured shifts of 12 sites. It misses those by nearly a fifth of their range, so the shift isn't given as a value."]}, "run_times": {"this_property": ["r²SCAN single point with electric field gradients (14 atoms, 864 k-points): 2.6 min on 4 vCPUs (Intel Xeon).", "r²SCAN single point with electric field gradients on a coarser k-mesh as a check (14 atoms, 420 k-points): 79 s on 4 vCPUs (Intel Xeon).", "r²SCAN single point (14 atoms, 420 k-points): 13 s on 16 vCPUs (AMD EPYC).", "Together these used 19 vCPU-minutes."]}}